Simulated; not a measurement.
{"formula": "Rb2HoYS4", "space_group": "P2/m", "property": "band gap", "method": {"name": "HSE06, without phonons or spin–orbit coupling", "program": "our DFT code", "known_error": "In our tests on six semiconductors with 4f electrons in the core, HSE06's gap was narrower than the measured one, mostly an edge of absorption, by 0.35 eV on average and by up to 0.6."}, "notes": ["Real 4f levels can lie within the gap, and absorb light below it.", "Coordinates of k are in the reciprocal axes of the conventional cell.", "The remaining notes are on the crystal's structure and ground state.", "Ho is calculated as trivalent, with its 4f electrons held in the core, so their moment and levels are left out. Its PAW file is pslibrary's, regenerated with an added f projector that was set by agreement with VASP."], "structure": {"cell": {"a": 6.983, "b": 4.031, "c": 7.955, "beta": 107.01}, "sites": [["Rb", "1a", 0, 0, 0], ["Rb", "1e", 0.5, 0.5, 0], ["Ho", "1f", 0, 0.5, 0.5], ["Y", "1g", 0.5, 0, 0.5], ["S", "2m", 0.2295, 0, 0.6931], ["S", "2n", 0.2673, 0.5, 0.3063]], "relaxed_in": "r²SCAN+rVV10", "starting_structure": "a calculated one from the Alexandria database"}, "values": {"band_gap_eV": 3.23, "gap_type": "direct", "valence_top_at": "Γ", "conduction_bottom_at": "Γ", "least_direct_gap_eV": 3.23}, "ground_state": {"method": "r²SCAN+rVV10", "program": "our DFT code", "energy_above_hull_meV_per_atom": 0, "band_gap_eV": 2.63, "magnetic_order_without_4f_moments": "none"}, "notes_on_the_results": {"notes": ["The conduction bands are as low at the zone-boundary point k = (0.5, 0.5, −0.5), to within 0.01 eV."]}, "run_times": {"this_property": ["Our DFT code, HSE06 single point with band energies (8 atoms, 50 k-points, bands at 5 k-points): 66 s on 16 vCPUs (Intel Xeon)."]}}